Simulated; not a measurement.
{"formula": "Ac2FeRhO6", "space_group": "P2_1/c", "property": "electric field gradients and quadrupole couplings", "method": {"name": "r²SCAN+U (U = 2.5 eV on Fe)", "program": "dft", "known_error": "In our tests on 74 crystals, none a known magnet or with a U, 83 quadrupole couplings lay typically 10% from the measured ones, but small ones can be far off, and in four salts with nearly degenerate d orbitals Fe's Mössbauer splittings were mostly 1.6 to 3 times too large."}, "notes": ["The gradients are for atoms at rest. Vzz is the tensor's principal value of largest size. A coupling is the size of eQVzz/h, for the isotope's tabulated quadrupole moment Q (Stone, IAEA, INDC(NDS)-0833, 2021). A site's number counts its element's sites in the structure's order.", "We haven't compared a gradient at Ac with measurement, so the known error doesn't cover it.", "The gradients are those of the magnetic state, whose order, uneven filling of the orbitals or slight distortion can give a site a gradient or an asymmetry that the structure's symmetry forbids. Where it makes a site's atoms differ, the largest is given. An NQR line leaves out the hyperfine field of that order, which would split it.", "The values leave out spin–orbit coupling.", "The remaining notes are on the crystal's structure and ground state.", "In our tests on oxides, the gap in r²SCAN with a U missed measured ones by 0.5 eV on average, and was about as often too wide as too narrow.", "r²SCAN+U can choose the wrong magnetic order, or give one to a crystal that really has none."], "values": {"sites": {"Fe": {"Vzz_1e21_V_per_m2": 0.36, "asymmetry": 0.34}, "Rh": {"Vzz_1e21_V_per_m2": -0.36, "asymmetry": 0.41}, "Ac": {"Vzz_1e21_V_per_m2": -18.5, "asymmetry": 0.13}, "O1": {"Vzz_1e21_V_per_m2": 8.68, "asymmetry": 0.09, "Vzz_axis": "towards a neighbouring Rh", "isotope": "17O", "quadrupole_coupling_size_MHz": 5.38, "highest_NQR_line_MHz": 1.61}, "O2": {"Vzz_1e21_V_per_m2": 8.65, "asymmetry": 0.07, "Vzz_axis": "towards a neighbouring Rh", "isotope": "17O", "quadrupole_coupling_size_MHz": 5.36, "highest_NQR_line_MHz": 1.61}, "O3": {"Vzz_1e21_V_per_m2": 8.7, "asymmetry": 0.09, "Vzz_axis": "towards a neighbouring Rh", "isotope": "17O", "quadrupole_coupling_size_MHz": 5.39, "highest_NQR_line_MHz": 1.61}}}, "structure": {"cell": {"a": 5.704, "b": 5.633, "c": 9.811, "beta": 125.5}, "sites": [["Fe", "2a", 0, 0, 0], ["Rh", "2d", 0.5, 0, 0.5], ["Ac", "4e", 0.247, 0.0174, 0.7504], ["O", "4e", 0.1938, 0.2311, 0.4673], ["O", "4e", 0.2346, 0.7272, 0.4673], ["O", "4e", 0.3078, 0.0047, 0.2472]], "relaxed_in": "r²SCAN+U (U = 2.5 eV on Fe)", "starting_structure": "a calculated one from the Alexandria database"}, "ground_state": {"method": "r²SCAN+U", "program": "dft", "energy_above_hull_meV_per_atom": 0, "magnetic_order": "antiferromagnetic"}, "notes_on_the_results": {"notes": ["By Löwdin's projections, O1's p orbital along the axis of Vzz holds 1.54 electrons, and the two across it 1.71 each on average; O2's p orbital along the axis of Vzz holds 1.54 electrons, and the two across it 1.71 each on average; O3's p orbital along the axis of Vzz holds 1.54 electrons, and the two across it 1.71 each on average. These counts move charge from anions to cations, so they compare only between sites with like neighbours, and to about 0.03 electron. In our tests an imbalance of under 0.2 electron followed the gradient poorly."]}, "run_times": {"this_property": ["r²SCAN+U single point with electric field gradients (40 atoms, 80 k-points, spin-polarised): 2.0 min on 16 vCPUs (Intel Xeon).", "r²SCAN+U single point (40 atoms, 80 k-points, spin-polarised): 3.0 min on 16 vCPUs (Intel Xeon).", "Together these used 81 vCPU-minutes."]}}